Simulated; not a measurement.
{"material": "amorphous SiO₂/largely crystalline HfO₂ with an oxide layer of 75% Ba and 25% B", "family": "dipole layers between amorphous silica and largely crystalline hafnia", "design": {"dopant": "B", "codopant": "Ba", "share": 75}, "added_cations_1e14_per_cm2": {"B": 1.81, "Ba": 5.44}, "method": "Learned potentials made this structure. NEP89 quenched the two films, and PET-MAD relaxed them, and then, with every mass set to 25 u, melted the middle of the stack at 5000 K, held it at 3200 K for 4.5 ps, cooled it to 1400 K in 9 ps and then to 100 K, and relaxed it. r²SCAN at 500 eV (PAW, Γ point, dipole correction) then relaxed it for up to 12 steps, towards 0.12 eV/Å. Atoms tagged 0 stayed where the potentials put them, and those tagged 2 moved as one body. The undoped stacks' and crystalline oxides' values were calculated beforehand in the DFT code, with the same PAW files. A threshold shift is the vacuum step of a blank, which is the same stack with a layer of HfO₂, less this stack's.", "check_against_measurements": "This method missed its check: for six elements, differences between mean shifts were 0.32 V off, where 0.25 was allowed and predicting no change gives 0.44. That supports a large change's direction, and not its size. The other quantities are unchecked. No measured shift was compared for B. No measured shift was compared for Ba.", "limits": "There is no silicon channel, gate metal or fixed charge, and the layer was put at the interface by hand. The potentials have no explicit long-range electrostatics. PET-MAD's energies favour large dipoles more than r²SCAN's do, so it probably exaggerates differences between layers. The slab's free faces can set its gap. The melt's height is fixed by an assumed volume for each oxide, which the added thickness mostly repeats.", "note": "This is one small glass. Its step scatters from glass to glass by 0.6 to 1.2 V, depending on the layer, so only the mean of many is a prediction. A state's shares are as the DFT code divides it among the atoms, and another division would give other shares.", "zero_of_the_shifts": "The blank only adds HfO₂ to HfO₂, which should shift nothing, yet its vacuum step lies 0.26 ± 0.05 V from that of the stack with no layer, for an unknown cause. So the zero of these shifts is unsure by about that much, and those from the blank were mostly more negative than the measured ones.", "threshold_shift_of_all_cells_V": {"mean": -1.201, "standard_error": 0.093, "cells": 127, "mean_from_the_stack_with_no_layer": -0.94}, "r2SCAN": {"vacuum_step_hafnia_less_silica_eV": -1.063, "slab_gap_eV": 4.043, "highest_filled_state_shares": {"O": 0.93, "Si": 0.0, "Hf": 0.02, "Ba": 0.04, "B": 0.01}, "lowest_empty_state_shares": {"O": 0.4, "Si": 0.0, "Hf": 0.6, "Ba": 0.0, "B": 0.0}, "threshold_shift_V": -0.865, "largest_force_left_eV_per_angstrom": 0.409, "dopants": {"B": {"effective_coordination_number": 2.97, "oxygen_bond_angstrom": 1.372, "share_of_its_oxygens_on_Si": 0.0, "share_of_its_oxygens_on_Hf": 0.67}, "Ba": {"effective_coordination_number": 4.92, "oxygen_bond_angstrom": 2.656, "share_of_its_oxygens_on_Si": 0.4, "share_of_its_oxygens_on_Hf": 0.52}}, "Si_O_Si_bridges": 47, "oxygens_on_one_Si": 3, "O_O_bonds": 0}, "structure_from_the_learned_potentials": {"cell_angstrom": [10.5, 10.5, 29.0], "elements": "O O O O Si O O Si Si Si O O Si O O O O Si Si O O O O O Si Si O Si O O O O O Si Si Si O Si Si Si Si O O O O O O Si O O O O O O O O O O Si Si Si O O Si O O Si O O O Si O O O O O Hf O O Hf O O O O Hf O O O O O O O Hf O Hf O Hf O O Hf O O Hf Hf Hf Hf O Hf Hf O O Hf O O Hf O O O O O O Hf Hf O Hf O O O O O Hf Hf Hf O O Hf O Hf O O Hf O O O O Ba O O O Ba Ba B O Ba Ba Ba B O O O O", "tags": "10110100000110001001000101100101011111111000110110010101111011101001000121111222212212211111221112221112111221121212212121112112121222221221122211111111111111111", "positions_angstrom": [[1.423, 5.845, 10.533], [8.428, 9.501, 7.177], [1.292, 2.757, 9.317], [1.07, 5.533, 13.227], [6.46, 1.243, 5.701], [8.186, 7.877, 11.794], [7.334, 5.438, 5.418], [0.918, 10.482, 6.215], [5.293, 10.36, 7.946], [8.407, 6.592, 5.876], [3.147, 2.494, 5.784], [8.409, 5.484, 12.213], [7.763, 9.161, 10.922], [2.041, 4.934, 5.754], [6.105, 4.55, 7.668], [6.341, 0.931, 7.293], [5.225, 10.499, 9.545], [0.314, 2.493, 8.028], [7.405, 8.448, 7.873], [2.238, 9.463, 9.884], [0.814, 1.424, 6.938], [8.409, 8.034, 5.046], [5.873, 8.886, 7.484], [4.731, 5.326, 9.803], [0.693, 5.272, 6.622], [5.316, 0.218, 11.137], [5.758, 1.749, 11.597], [3.574, 0.929, 5.829], [9.287, 2.164, 8.421], [5.368, 2.772, 9.395], [3.861, 0.274, 7.305], [3.912, 10.274, 11.769], [2.281, 0.068, 5.317], [0.867, 9.345, 9.017], [1.924, 5.125, 11.949], [8.793, 4.776, 10.786], [5.933, 6.375, 11.916], [0.434, 6.368, 9.333], [9.301, 0.99, 9.934], [7.367, 6.694, 12.556], [3.006, 8.979, 11.248], [7.872, 6.982, 7.368], [10.147, 10.115, 5.266], [5.003, 0.852, 5.031], [6.446, 9.707, 11.731], [0.18, 7.954, 9.541], [0.218, 3.897, 7.287], [6.633, 2.484, 10.363], [8.987, 10.142, 11.033], [9.927, 5.966, 5.851], [1.153, 6.205, 7.85], [4.019, 7.756, 10.772], [7.592, 0.254, 5.041], [2.11, 8.55, 12.477], [3.555, 4.084, 7.795], [7.662, 1.326, 10.001], [3.511, 5.49, 12.116], [7.466, 3.873, 10.514], [0.73, 2.884, 10.813], [6.264, 4.364, 6.036], [4.531, 6.261, 11.102], [10.422, 0.102, 9.183], [9.418, 5.712, 9.599], [4.898, 4.13, 8.708], [10.085, 3.967, 11.243], [6.743, 2.852, 5.586], [3.355, 4.049, 6.169], [1.929, 3.456, 11.754], [0.94, 9.397, 7.419], [4.732, 4.597, 5.481], [8.635, 9.6, 5.568], [7.442, 8.576, 9.469], [4.583, 9.547, 22.154], [5.944, 4.291, 20.032], [3.306, 0.74, 20.344], [9.226, 3.939, 16.388], [9.7, 4.21, 18.274], [7.352, 0.801, 23.913], [2.054, 9.546, 21.947], [0.812, 2.548, 23.536], [7.351, 7.804, 23.925], [0.775, 8.039, 19.899], [7.351, 4.296, 23.92], [4.908, 4.302, 23.962], [4.504, 0.739, 17.837], [4.908, 7.796, 23.965], [4.587, 2.55, 22.149], [8.316, 7.746, 20.289], [8.381, 0.859, 20.436], [3.18, 5.986, 18.182], [8.456, 6.09, 18.211], [8.663, 9.508, 18.397], [6.057, 2.548, 23.542], [9.83, 9.547, 22.156], [7.306, 9.738, 19.838], [5.925, 8.641, 18.875], [7.215, 5.858, 19.856], [4.91, 0.8, 23.965], [7.303, 6.056, 21.964], [6.055, 9.547, 23.545], [4.653, 4.515, 16.337], [3.254, 7.783, 20.345], [2.181, 2.418, 19.778], [0.806, 6.048, 23.538], [4.578, 4.469, 18.268], [2.202, 9.564, 19.817], [5.81, 6.337, 18.415], [3.468, 7.798, 22.433], [6.051, 6.049, 23.545], [0.423, 5.916, 18.59], [1.104, 0.976, 16.402], [8.716, 7.8, 22.447], [0.864, 3.301, 18.683], [7.301, 9.549, 21.96], [9.779, 7.7, 18.643], [4.586, 6.05, 22.145], [10.164, 4.302, 23.967], [8.578, 4.275, 20.159], [2.105, 7.801, 23.911], [6.587, 3.341, 17.883], [9.832, 6.052, 22.152], [2.074, 6.198, 19.796], [7.246, 2.518, 19.726], [0.263, 8.784, 17.207], [3.472, 4.299, 22.43], [3.324, 9.64, 18.14], [3.01, 4.326, 20.26], [2.058, 2.55, 21.947], [5.48, 7.913, 16.632], [2.105, 4.295, 23.905], [10.166, 0.297, 17.548], [3.473, 0.798, 22.431], [8.719, 4.3, 22.445], [10.165, 0.8, 23.965], [9.834, 2.552, 22.153], [0.81, 9.546, 23.537], [8.841, 2.164, 18.308], [8.722, 0.799, 22.442], [2.105, 0.796, 23.901], [6.059, 0.87, 19.332], [7.624, 2.204, 16.48], [2.055, 6.054, 21.952], [10.162, 7.796, 23.969], [7.307, 2.554, 21.958], [3.714, 2.532, 18.396], [10.257, 3.14, 14.163], [6.052, 0.856, 16.564], [7.405, 7.114, 14.078], [8.845, 0.643, 15.973], [10.485, 7.807, 13.08], [4.509, 2.909, 14.335], [2.197, 1.421, 15.7], [2.041, 2.301, 14.682], [6.999, 5.48, 15.971], [6.904, 9.534, 15.086], [2.82, 7.83, 16.419], [5.698, 7.676, 17.949], [10.314, 1.613, 11.161], [0.927, 0.583, 19.237], [3.476, 0.972, 16.026], [7.14, 3.034, 14.802]]}, "structure_after_r2SCAN": {"cell_angstrom": [10.5, 10.5, 29.0], "elements": "O O O O Si O O Si Si Si O O Si O O O O Si Si O O O O O Si Si O Si O O O O O Si Si Si O Si Si Si Si O O O O O O Si O O O O O O O O O O Si Si Si O O Si O O Si O O O Si O O O O O Hf O O Hf O O O O Hf O O O O O O O Hf O Hf O Hf O O Hf O O Hf Hf Hf Hf O Hf Hf O O Hf O O Hf O O O O O O Hf Hf O Hf O O O O O Hf Hf Hf O O Hf O Hf O O Hf O O O O Ba O O O Ba Ba B O Ba Ba Ba B O O O O", "tags": "10110100000110001001000101100101011111111000110110010101111011101001000121111222212212211111221112221112111221121212212121112112121222221221122211111111111111111", "positions_angstrom": [[1.302, 5.85, 10.533], [8.428, 9.501, 7.177], [1.32, 2.698, 9.307], [0.932, 5.644, 13.281], [6.46, 1.243, 5.701], [8.117, 7.87, 11.928], [7.334, 5.438, 5.418], [0.918, 10.482, 6.215], [5.293, 10.36, 7.946], [8.407, 6.592, 5.876], [3.147, 2.494, 5.784], [8.214, 5.358, 11.9], [7.752, 9.117, 10.96], [2.041, 4.934, 5.754], [6.105, 4.55, 7.668], [6.341, 0.931, 7.293], [5.138, 10.417, 9.525], [0.314, 2.493, 8.028], [7.405, 8.448, 7.873], [2.126, 9.492, 9.911], [0.814, 1.424, 6.938], [8.409, 8.034, 5.046], [5.873, 8.886, 7.484], [4.741, 5.246, 9.898], [0.693, 5.272, 6.622], [5.244, 0.142, 11.1], [5.679, 1.685, 11.446], [3.574, 0.929, 5.829], [9.287, 2.164, 8.421], [5.29, 2.674, 9.248], [3.861, 0.274, 7.305], [3.851, 10.211, 11.794], [2.281, 0.068, 5.317], [0.784, 9.323, 9.011], [1.76, 5.228, 11.999], [8.697, 4.707, 10.507], [5.811, 6.493, 12.004], [0.372, 6.368, 9.297], [9.256, 0.961, 9.938], [7.358, 6.554, 12.528], [2.856, 8.94, 11.273], [7.872, 6.982, 7.368], [10.147, 10.115, 5.266], [5.003, 0.852, 5.031], [6.369, 9.631, 11.683], [0.08, 7.939, 9.479], [0.218, 3.897, 7.287], [6.56, 2.364, 10.2], [8.94, 10.143, 11.128], [9.927, 5.966, 5.851], [1.153, 6.205, 7.85], [3.876, 7.732, 10.76], [7.592, 0.254, 5.041], [1.913, 8.561, 12.474], [3.555, 4.084, 7.795], [7.612, 1.199, 9.895], [3.375, 5.551, 12.154], [7.419, 3.737, 10.26], [0.702, 2.898, 10.776], [6.264, 4.364, 6.036], [4.439, 6.26, 11.14], [10.288, 0.042, 9.144], [9.35, 5.679, 9.386], [4.898, 4.13, 8.708], [9.995, 3.956, 11.039], [6.743, 2.852, 5.586], [3.355, 4.049, 6.169], [1.811, 3.534, 11.785], [0.94, 9.397, 7.419], [4.732, 4.597, 5.481], [8.635, 9.6, 5.568], [7.488, 8.553, 9.481], [3.584, 8.761, 21.475], [4.952, 3.518, 19.4], [2.328, -0.059, 19.634], [8.219, 3.193, 15.78], [8.711, 3.43, 17.657], [6.353, 0.015, 23.234], [1.055, 8.76, 21.269], [-0.187, 1.762, 22.857], [6.353, 7.018, 23.246], [-0.211, 7.298, 19.118], [6.353, 3.51, 23.241], [3.91, 3.516, 23.283], [3.506, -0.07, 17.203], [3.91, 7.01, 23.286], [3.589, 1.764, 21.47], [7.322, 6.973, 19.589], [7.394, 0.083, 19.754], [2.172, 5.141, 17.591], [7.448, 5.306, 17.532], [7.693, 8.757, 17.73], [5.058, 1.762, 22.863], [8.832, 8.761, 21.478], [6.328, 8.975, 19.169], [4.936, 7.961, 18.123], [6.233, 5.09, 19.189], [3.911, 0.014, 23.286], [6.304, 5.27, 21.286], [5.057, 8.761, 22.867], [3.598, 3.941, 15.705], [2.264, 6.996, 19.666], [1.21, 1.638, 19.098], [-0.192, 5.262, 22.859], [3.614, 3.682, 17.654], [1.27, 8.76, 19.066], [4.798, 5.618, 17.826], [2.47, 7.012, 21.754], [5.053, 5.263, 22.867], [-0.588, 5.12, 17.951], [0.082, -0.04, 15.53], [7.717, 7.014, 21.768], [-0.12, 2.493, 17.985], [6.303, 8.763, 21.282], [8.775, 6.916, 17.89], [3.587, 5.264, 21.467], [9.165, 3.516, 23.288], [7.591, 3.495, 19.503], [1.106, 7.015, 23.233], [5.594, 2.637, 17.222], [8.833, 5.266, 21.474], [1.056, 5.43, 19.152], [6.238, 1.745, 19.068], [-0.84, 7.995, 16.387], [2.473, 3.513, 21.751], [2.336, 8.801, 17.376], [2.001, 3.535, 19.61], [1.06, 1.764, 21.269], [4.581, 7.057, 15.928], [1.106, 3.509, 23.226], [9.159, -0.482, 16.89], [2.475, 0.012, 21.752], [7.721, 3.514, 21.766], [9.166, 0.014, 23.286], [8.836, 1.766, 21.474], [-0.188, 8.76, 22.858], [7.834, 1.394, 17.649], [7.723, 0.013, 21.763], [1.106, 0.01, 23.222], [5.066, 0.115, 18.687], [6.637, 1.495, 15.825], [1.057, 5.268, 21.273], [9.164, 7.01, 23.29], [6.308, 1.768, 21.28], [2.765, 1.77, 17.766], [9.336, 2.792, 13.626], [5.041, 0.164, 15.926], [7.488, 6.652, 14.092], [7.854, -0.073, 15.306], [10.208, 8.411, 13.556], [3.511, 2.177, 13.833], [1.153, 0.7, 15.091], [0.953, 1.703, 14.201], [6.032, 4.788, 15.281], [5.979, 8.788, 14.578], [2.111, 6.405, 15.533], [4.743, 6.924, 17.272], [10.297, 1.606, 11.129], [-0.017, -0.196, 18.472], [2.442, 0.381, 15.474], [6.138, 2.4, 14.199]]}, "run_times": ["melt and quench of 2 cells with the learned potential PET-MAD, 64 runs (161 atoms): 2,412 to 5,776 s each on 4 vCPUs (AMD EPYC, Intel Xeon).", "r²SCAN relaxation, 127 runs (161 atoms): 145 to 1,361 s each on 16 vCPUs (AMD EPYC, Intel Xeon).", "HSE06 single point, 4 runs (161 atoms): 415 to 1,049 s each on 16 vCPUs (AMD EPYC, Intel Xeon)."]}